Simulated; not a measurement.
{"formula": "Co5Pt4", "space_group": "I4/mmm", "property": "optical response and colour of a metal", "method": {"name": "r²SCAN", "program": "dft", "known_error": "In our tests on 21 metals, its reflectance near 633 nm missed the measured one by 4 percentage points in the median, but by 19 to 28 in copper, TiN and AuAl₂, and in an earlier test by 38 in VN."}, "notes": ["The spectrum is that of independent particles, without local fields or spin–orbit coupling. The free electrons' damping isn't calculated, but taken as 0.1 eV. The transitions between bands are smeared by 0.1 eV, and their lifetimes, which would smooth peaks and dips, are left out.", "A reflectance is a flat surface's at normal incidence, and the colour is that of its mirror reflection in daylight. They and ε are means over polarisations. The film is free-standing and has that mean ε, and the sunlight is AM1.5G. The sphere is far smaller than the wavelength, and a value for a range is a mean over photon energy.", "These are the figures of the magnetic order that is given, and can change much with that order. The plasma energy and colour can be far off if the moments are false.", "The lowest plasmon is taken as the first energy at which ε₁ rises through zero with an ε₂ under 2, or under 5 if that zero is sharp.", "The remaining notes are on the crystal's structure and ground state.", "r²SCAN puts the magnetic metals Cr, Fe and Co too low in energy beside many of their compounds, so one that has been made can seem unstable, most of all where that element is among its competing phases.", "r²SCAN can give a metal moments that are too large, or that the real one lacks, and can choose the wrong order."], "values": {"unscreened_plasma_energy_of_free_electrons_eV": 5.33, "polarisation_of_plasmon_and_onset": "none, as they are those of the mean ε", "lowest_plasmon_eV": null, "interband_onset_eV": null, "reflectance_percent": {"450 nm": 65, "550 nm": 66, "633 nm": 67, "650 nm": 68}, "permittivity_at_633_nm": {"ε1": -12, "ε2": 26}, "interband_ε2": {"0.5 eV": 130, "0.75 eV": 65, "1 eV": 53, "1.25 eV": 45, "1.5 eV": 35, "2 eV": 26, "3 eV": 14, "5 eV": 5.9}, "plasmonic_quality_−ε1/ε2_at_633_nm": 0.45, "colour_CIELAB": {"L*": 85, "a*": 0, "b*": 1, "C*": 1}, "sunlight_absorbed_by_an_opaque_piece_percent": 30, "daylight_through_a_10_nm_film_percent": 17, "width_of_hyperbolic_range_eV": 0.0, "absorption_of_a_small_sphere_in_water_um2_per_um3": {"400 to 700 nm": 12, "700 to 1350 nm": 3.2}, "mean_interband_ε2_from_800_to_2500_nm": 59}, "structure": {"cell": {"a": 7.953, "c": 3.73}, "sites": [["Co", "2a", 0, 0, 0], ["Co", "8i", 0.3492, 0, 0], ["Pt", "8h", 0.3337, 0.3337, 0]], "relaxed_in": "r²SCAN", "starting_structure": "a calculated one from the Alexandria database"}, "ground_state": {"method": "r²SCAN", "program": "dft", "energy_above_hull_meV_per_atom": 61, "magnetic_order": "ferromagnetic"}, "notes_on_the_results": {"notes": ["The mean ε₁ first rises through zero at 7.34 eV, but with an ε₂ of 3.8 that is too damped to count as a plasmon. With such a loss a zero counts only if its width is under a fifth of its energy, and this one's width is 5.75 eV. The mean ε has no plasmon up to 24 eV.", "The mean ε₂ of the transitions between bands is already over 1 at 0.3 eV, the lowest energy that is looked at, so no onset is given.", "The absorption of a small sphere of it in water has no strong, clear peak between 0.5 and 5 eV, but rises to 90 μm² per μm³ by 5 eV. The sphere's plasmon needs ε₁ near −3.5 and a small ε₂.", "From 7.60 eV to 7.97 eV, ε₁ is negative for one polarisation and positive for another, and that is the widest of several such stretches. But to count as hyperbolic it has to be larger in size than ε₂ in both, and no such range is 0.05 eV wide. Within that stretch it comes nearest at 7.92 eV, where ε is −0.15 + 3.9i across c and 0.18 + 4.5i along c.", "The remaining notes are on the crystal's structure and ground state.", "Another structure of this formula, one from Alexandria in space group I4/mmm too but with its atoms arranged differently, lies 39 meV per atom below the crystal."]}, "run_times": {"this_property": ["r²SCAN single point with independent-particle optics (9 atoms, 1,029 k-points, 169 bands, k·p interpolation between the k-points, spin-polarised): 1.8 min on 16 vCPUs (AMD EPYC)."]}}